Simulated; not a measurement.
{"formula": "Pd3Sn", "space_group": "Pm-3m", "property": "phonon-limited electrical resistivity", "method": {"name": "An attempt at harmonic phonons and their coupling to the electrons by linear response in PBEsol, with spin–orbit coupling, and then at the Boltzmann equation, whose result our own script scales to the converged plasma energy", "program": "dft"}, "notes": ["The second relaxation has no spin–orbit coupling.", "It's in PBEsol since we don't run r²SCAN's linear response with spin–orbit coupling."], "caution": "Some of these results are doubtful; see the notes after them.", "values": {"resistivity_300K_microohm_cm": null}, "structure": {"cell": {"a": 4.002}, "sites": [["Pd", "3c", 0, 0.5, 0.5], ["Sn", "1a", 0, 0, 0]], "relaxed_in": "r²SCAN", "starting_structure": "a measured one from the Crystallography Open Database"}, "ground_state": {"method": "r²SCAN", "program": "dft", "energy_above_hull_meV_per_atom": 0, "magnetic_order": "none"}, "notes_on_the_results": {"notes": ["No value is given. Its Fermi surface has features that are too fine for the mesh. There were 3 runs, in which the phonons' mesh, the k-points and the Fermi surface's mesh stood for supercells of the following widths. At 12, 36 and 95 Å, the Fermi surface wasn't well resolved, and λ was 0.18. At 12, 36 and 127 Å, the same happened. At 12, 36 and 167 Å, the same happened. No larger mesh was tried, by our limits on a calculation's memory and time.", "The run's numbers follow all the same. They may be far off.", "The DFT code relaxed the crystal again in PBEsol, where its volume is 2.1% smaller. Linear response gave its harmonic phonons and their coupling to the electrons, with spin–orbit coupling, on a mesh that stands for a supercell 12 Å wide. The electrons' smearing of 0.4 eV, with which the phonons were calculated, can hide a weak charge-density wave. For the sums over the Fermi surface, the phonons and their coupling were interpolated onto a much denser mesh.", "By the Boltzmann equation, phonons give a perfect crystal 31.9 μΩ cm at 300 K.", "Carriers, in PBEsol: a plasma energy of 1.70 eV, 0.38 states per eV per atom at the Fermi level, and a root mean square speed of 0.21 × 10⁶ m/s.", "Scattering: λ = 0.18, and λ_tr = 0.27 with each collision counted by how much it turns the current. Half of λ_tr comes from phonons under 11.4 meV. The lifetime, by Drude's formula, is 53.2 fs.", "In μΩ cm, the resistivity is 1207 λ_tr over the square of the plasma energy in eV, times 0.98 for how fully 300 K excites the phonons, and times 0.29 for the rest: the current favours the states that scatter least, and the bands change within kT of the Fermi level. With only the temperature and the phonons' excitation changed, as in Ziman's formula, it rises by 0.347% per K at 300 K, and falls to 6.32 μΩ cm at 77 K, where that formula errs high. Half of the resistivity at 77 K comes from phonons under 10.0 meV.", "The mean free path, weighted by the current, is 44.8 nm. A square wire 8 nm wide along an edge of the cubic cell would have 135 μΩ cm, if its walls scatter every electron diffusely. Wires in other directions may differ: in our two tests on cubic metals, they gave up to 7% more in NiAl, and about twice as much in ReO₃.", "By Drude's formula, the resistivity is scaled from the plasma energy on the Fermi surface's mesh to the converged one. The mean free path isn't scaled, and its change with the mesh isn't given. With an eighth of the points on the mesh for the Fermi surface, the resistivity comes out within 1%, and the wire's differs by under 1%. The density of states on the mesh for the Fermi surface is 51% above the converged one, so λ is probably about as much too high. The figure that is given for the states at the Fermi level is the converged one, and not the mesh's. These numbers are from the run at 12, 36 and 167 Å. The phonons were calculated directly at none of the wavevectors that would double the primitive cell, so an instability there could be missed.", "The remaining notes are on the crystal's structure and ground state.", "Learned potentials relaxed some other structures of this formula and put them higher, and DFT didn't calculate them, so one may still be lower.", "Spin–orbit coupling takes the ground state's density of states at the Fermi level from 0.21 to 0.16 per eV per atom."], "on_the_method": {"known_error": "In our tests on 16 heavy metals it gave 0.6 to 1.3 times the measured resistivities, and typically 0.85 times. Those runs had passed the checks that this one failed."}}, "run_times": {"this_property": ["PBEsol single point (4 atoms, 128 k-points): 5 s on 4 vCPUs (Intel Xeon).", "PBEsol relaxation, 2 runs (4 atoms): 10 s (9×9×9 k-mesh, 5 steps) and 13 s (3,456 k-points, 4 steps) on 4 vCPUs (Intel Xeon).", "PBEsol+SOC DFPT electron–phonon coupling with its ground state, Boltzmann resistivity and Eliashberg equations, 3 runs (4 atoms, 9×9×9 k-mesh, 3×3×3 q-mesh): from 10 min (24×24×24 fine k- and q-mesh) to 16 min (42×42×42 fine k- and q-mesh) on 60 vCPUs (Intel Xeon), summing to 38 min.", "Together these used 38 vCPU-hours."]}}